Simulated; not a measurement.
{"property": "capture of carriers at a defect's level", "host": "β-Si₃N₄", "formula": "Si3N4", "space_group": "P6_3/m", "defect": "C on a site of N next to C on a site of Si", "symbol": "C_N–C_Si", "level": "(-1/-2)", "lies_on": "site 2 of N's 2 kinds (3 Si at a mean 1.74 Å in the crystal)", "series": ["Capture at the levels of C_N–C_Si in β-Si₃N₄", "Capture at the (-1/-2) level of C_N in β-Si₃N₄, alone and with a neighbouring defect", "Capture at the (-1/-2) level of C_Si in β-Si₃N₄, alone and with a neighbouring defect"], "method": "Every value is calculated by DFT, and not measured, in our plane-wave PAW DFT code. Each is under its method's name: the screened hybrid HSE06; DD-r²SCAN, which is r²SCAN with a share of 1/ε∞ = 0.248 of unscreened exact exchange; the middle-range hybrid HISS; or plain r²SCAN, whose gap is too narrow. The cell has 168 sites, on r²SCAN's lattice, with one mean-value k-point and smooth cutoffs centred on 480 eV (HSE06 and HISS) and 510 eV (DD-r²SCAN and r²SCAN). Each charge's start came from a search of many sites, shapes and spins in r²SCAN and HSE06, on an earlier build. HSE06 relaxed those starts. To find two states that a downhill path joins, one charge's structure is then given the other charge and relaxed. Each method relaxed both states at those spins, and followed each along the line through the minima, with closed shells kept unpolarised. Lower electronic states were searched for at both minima's structures, and not at the other points. The points take a looser SCF tolerance than the default, which moved a test's energy by under 0.2 meV. Where the carrier leaves its orbital on the defect, the difference of the two curves is extended as a straight line. Levels have Kumagai and Oba's correction (Phys. Rev. B 89, 195205), and count from that method's own band edges. The ions beyond the cell are added, as a second vibration that a point charge displaces, to the relaxation energies, Huang–Rhys factors, light, barriers and cross-sections. Cross-sections follow Alkauskas, Yan and Van de Walle (Phys. Rev. B 90, 075202), on each method's anharmonic curves. All take HSE06's electron–phonon coupling with the bands within 26 meV of the edge, uncorrected for the cell's charge, and a point charge's Sommerfeld factor at HSE06's harmonic mean mass. That analysis is by our own code. There is no spin–orbit coupling, dispersion term, vibrational entropy or narrowing of the gap by vibrations.", "lab_check": {"result": "This kind missed most of the marks that were set before it was compared with measurements. Only its levels passed. The figures are HSE06's, mostly for Si, Ge and GaN, and no gate oxide or silicon nitride was checked.", "levels": "Passed in HSE06 and DD-r²SCAN, and missed in the other two. 55 of 57 were found, and missed by 0.13 eV on average (10% of the gap), and by up to 0.67. DD-r²SCAN's missed by 0.13, HISS's by 0.18 and r²SCAN's by 0.28. Differences within a host missed by 0.14 eV, which is 90% of their mean size, though those over 0.2 eV had the right sign in 93% of pairs. The only three in oxides (Ga₂O₃ and ZnO) were all about 0.4 eV too shallow (34 to 71% of their depth). HSE06's gaps of GaN and AlN are 8% too narrow, and the other hybrids' 5 to 16% too wide. Oxides' gaps may be further off.", "relaxation_energies": "Missed. 20 were too large by 0.17 eV on average (53% of the measured mean), as an offset and not a factor, and the other hybrids' were larger still. In GaN about 0.07 eV of that comes from how the measured ones are defined. Changes within a host were good to 28%, and those over 0.1 eV had the right sign in 96% of pairs. Ten phonon energies were 37% too low, largely as they leave out the ions beyond the cell.", "light": "Missed. All 16 energies were too low, by 0.45 eV on average (17%; DD-r²SCAN's missed by 12% and HISS's by 11%) and by up to 1.3 in ZnO, though changes over 0.2 eV within a host all had the right sign. Ten widths in GaN were within 11% on average, but their order was unreliable.", "cross_sections": "Missed badly. 30 of 44 got a value. The 16 that release under three times their relaxation energy were off by a median factor of 10, and by up to 10⁵. The other 14 were off by a median factor of about 6,000, and by up to 10¹⁰ or more, nearly all too low, as were all 7 at attractive centres.", "barriers": "Missed. The cross-sections' own had a value for only 11, which missed by 0.02 eV on average, or as much as their size. Of the 16 classical barriers on the curves, 8 were under 0.1 eV, and the rest were 0.12 to 2.3 eV. So a high barrier or a small cross-section here doesn't show that the real capture is slow."}, "known_error": "A random sample, of 69 levels of 25 defects, was repeated in HSE06 in a cell about twice as large, at one k-point. In gaps over 2 eV the levels moved by 0.3% of the gap on average, the relaxation energies by 1.5% of their mean and the barriers by 5% of theirs. In narrower gaps those were 1.3%, 7% and 27%, the last mostly in a few cases. Cross-sections typically moved under twofold, but at worst by over 10⁵ (in Ge). By the later, fuller set of those repeats, about one in nine distances between the minima, and one in seven Huang–Rhys factors, moved by 10% or more. Searching 26 crossings in all coordinates changed their barriers by about 20% of their mean, and lowered 5 by over 0.1 eV. In a small cell, VASP's HSE06 repeated 172 sums of the two relaxation energies to 0.3% of their mean in the wider gaps, and to 0.5% in the narrower. In one more it ended in another electronic state, and was 55% higher. A barrier that rests on an extended curve is rough. Searching 61 defects again, with three times the random moves, found a lower state at 7 of their 183 stable charges (4%).", "definitions": "Q is the mass-weighted distance along the straight line from the higher charge's minimum (x = 0) to the lower's (x = 1). A charge's relaxation energy is its energy at the other's structure above its own minimum. Its phonon energy is from the cell's curvature along Q about that minimum, and its Huang–Rhys factor counts the phonons in its relaxation. A barrier on the curves is the least classical energy at which the two states meet, with the carrier at its band's edge. Tunnelling or a crossing off the line can make a real activation energy far lower, and a repulsive centre's field adds to it. Marcus's is (released − λ)²/4λ, for the mean relaxation energy λ, where the two are within twofold. A capture is inverted if it releases more than the final charge's relaxation energy. Light's energies are vertical ones, between the level and that band's edge. They're given where they lie in the gap and both charges keep the carrier on the defect, and don't show that it glows. A width is at half height, for a Gaussian. It takes one vibration along the line for all those in the cell, and so is narrower than they would give wherever soft and stiff ones both take part. A cross-section is for direct capture by many phonons alone, into one final structure, and is the coefficient over √(3kT/m), with the density-of-states mass. It leaves out capture through excited or hydrogen-like states, other vibrations, Auger capture and light, so a real one can be far larger. The carrier is taken to be in its band, though many oxides trap holes by themselves. A host's atom between the sites, with an empty site beside it, has sometimes just swung aside by about 1 Å, with its bonds whole. A small v is a vacancy.", "notes_with_values_in_HSE06_unless_they_name_another_method": ["Some of these results are doubtful; see the notes after them."], "band_gap_eV": {"HSE06": 5.77, "DD-r²SCAN": 6.95, "HISS": 6.62, "r²SCAN": 4.99}, "level_above_valence_band_eV": {"HSE06": 4.8, "DD-r²SCAN": 5.16, "HISS": 5.22, "r²SCAN": 4.04}, "distance_between_the_minima_u½Å": {"HSE06": 3.34, "DD-r²SCAN": 3.32, "HISS": 3.4, "r²SCAN": 3.19}, "longest_move_of_an_atom_Å": {"HSE06": 0.52, "DD-r²SCAN": 0.5, "HISS": 0.52, "r²SCAN": 0.5}, "part_of_each_relaxation_energy_from_ions_beyond_the_cell_eV": 0.21, "states": [{"charge": -1, "net_spin_μB": 0, "structure_in_HSE06": "One C lies on a 3-fold site of N, with 1 C at 1.51 Å and 2 Si at 1.79 Å. One C lies on a 4-fold site of Si, with 1 C at 1.51 Å and 3 N at 1.52 to 1.57 Å. Those two atoms are 1.51 Å apart.", "relaxation_energy_eV": {"HSE06": 1.07, "DD-r²SCAN": 1.0, "HISS": 1.1, "r²SCAN": 0.91}, "phonon_energy_meV": {"HSE06": 69, "DD-r²SCAN": 66, "HISS": 72, "r²SCAN": 61}, "Huang_Rhys_factor": {"HSE06": 14.0, "DD-r²SCAN": 14.0, "HISS": 14.0, "r²SCAN": 13.0}}, {"charge": -2, "net_spin_μB": 1, "structure_in_HSE06": "One C lies on a 3-fold site of N, with 1 C at 1.46 Å and 2 Si at 1.78 to 1.79 Å. One C lies 0.54 Å from a 4-fold site of Si, with 2 N at 1.45 to 1.48 Å and 1 C at 1.46 Å. Those two atoms are 1.46 Å apart.", "relaxation_is_a_rough_one_from_an_extended_curve_in": "HSE06, DD-r²SCAN, HISS and r²SCAN", "relaxation_energy_eV": {"HSE06": 2.07, "DD-r²SCAN": 2.35, "HISS": 2.44, "r²SCAN": 1.83}, "phonon_energy_meV": {"HSE06": 41, "DD-r²SCAN": 43, "HISS": 43, "r²SCAN": 41}, "Huang_Rhys_factor": {"HSE06": 47.0, "DD-r²SCAN": 52.0, "HISS": 53.0, "r²SCAN": 41.0}}], "electron_capture": {"reaction": "C_N–C_Si(-1) + e⁻ → C_N–C_Si(-2)", "centre": "repulsive", "energy_released_eV": {"HSE06": 0.97, "DD-r²SCAN": 1.79, "HISS": 1.4, "r²SCAN": 0.94}, "barrier_rests_on_an_extended_curve_in": "HSE06 and DD-r²SCAN", "barrier_on_the_curves_eV": {"DD-r²SCAN": 0.07}, "Marcus's_barrier_eV": {"HSE06": 0.06, "r²SCAN": 0.03}, "absorbed_light_that_frees_the_carrier_eV": {"HSE06": 2.04, "DD-r²SCAN": 2.79, "HISS": 2.51, "r²SCAN": 1.86}, "direct_multiphonon_cross_section_at_300_K_cm²": {"HSE06": 7e-21, "DD-r²SCAN": 4.4e-18, "HISS": 1.5e-20, "r²SCAN": 5.2e-20}, "its_range_among_the_hybrids_in_decades": 2.8, "in_HSE06": {"coupling_eV_per_u½Å": 0.031, "coupling_taken_at": "C_N–C_Si(-2)", "Sommerfeld_factor_at_300_K": 0.0019, "coefficient_at_300_K_cm³_per_s": 9.7e-14, "cross_section_cm²": {"150 K": 2.2e-23, "450 K": 1.4e-19}, "its_activation_energy_near_300_K_eV": 0.21}}, "hole_capture": {"reaction": "C_N–C_Si(-2) + h⁺ → C_N–C_Si(-1)", "centre": "attractive", "energy_released_eV": {"HSE06": 4.8, "DD-r²SCAN": 5.16, "HISS": 5.22, "r²SCAN": 4.04}, "barrier_rests_on_an_extended_curve_in": "HSE06", "barrier_on_the_curves_eV": {"HSE06": "over 2.5", "DD-r²SCAN": "over 2.5", "HISS": "over 2.5", "r²SCAN": "not found, as too few points count"}, "Marcus's_barrier_eV": {"HSE06": 1.65, "r²SCAN": 1.3}, "emitted_light_eV": {"HSE06": 3.73, "DD-r²SCAN": 4.16, "HISS": 4.12, "r²SCAN": 3.13}, "its_width_at_0_K_eV": {"HSE06": 0.44, "DD-r²SCAN": 0.43, "HISS": 0.43, "r²SCAN": 0.44}, "doubts_on_the_cross_section": "In HSE06 the capture releases over three times its relaxation energy, where one vibration gives far too little, and other routes usually take over. An attractive centre often captures much faster through its hydrogen-like states.", "direct_multiphonon_cross_section_at_300_K_cm²": {"HSE06": "under 1e-24", "DD-r²SCAN": "under 1e-24", "HISS": "under 1e-24"}, "in_HSE06": {"coupling_eV_per_u½Å": 0.052, "coupling_taken_at": "C_N–C_Si(-2)", "Sommerfeld_factor_at_300_K": 41.0}}, "agreement_between_methods": {"the_level_lies": {"in the gap's upper half": "HSE06, DD-r²SCAN, HISS and r²SCAN"}, "the_lower_barrier_on_the_curves_is": {"the electron's": "HSE06, DD-r²SCAN and HISS"}, "the_electron's_capture_is": {"not inverted": "HSE06, DD-r²SCAN, HISS and r²SCAN"}, "the_hole's_capture_is": {"inverted": "HSE06, DD-r²SCAN, HISS and r²SCAN"}, "range_of_λ_among_the_hybrids_as_percent_of_its_mean": 12}, "atoms_in_HSE06": {"orbital_that_takes_the_carrier": "By Löwdin's projections at x = 0.4 and one k-point, which can make like atoms differ, it has 42% on C2 (mostly p) and 13% on N2 (mostly p), and 4% on the half of the atoms that is furthest from the defect.", "bonds_and_near_distances_that_change_most_Å_from_-1_to_-2": ["N2–C2 1.571 → 2.514", "Si3–N2 1.762 → 1.619", "Si6–N2 1.750 → 1.618", "N3–C2 1.571 → 1.477", "N1–C2 1.523 → 1.450", "C1–C2 1.511 → 1.456"], "columns": "atom | place at x = 0, in Å from the defect's middle | move to x = 1, in Å | moments at x = 0 and 1, in μB | Bader charges likewise", "nearest_atoms": ["C1 | -0.11 0.75 0.00 | -0.01 0.02 0.09 | 0.00 0.07 | -1.97 -1.94", "C2 | 0.11 -0.75 0.00 | -0.25 0.10 0.44 | 0.00 0.47 | 0.86 0.66", "N1 | -1.27 -1.41 0.00 | -0.08 0.02 0.13 | 0.00 0.06 | -1.91 -1.97", "N2 | 0.87 -1.20 -1.30 | 0.13 -0.22 -0.36 | 0.00 0.03 | -1.92 -2.29", "N3 | 0.87 -1.20 1.30 | -0.06 -0.02 0.13 | 0.00 0.05 | -1.92 -1.99", "Si1 | -0.07 1.84 -1.42 | 0.01 -0.07 0.02 | 0.00 0.04 | 3.10 3.08", "Si2 | -0.07 1.84 1.42 | -0.01 0.05 0.04 | 0.00 0.03 | 3.10 3.09", "Si3 | 0.11 -0.74 -2.82 | 0.06 -0.05 -0.08 | 0.00 0.01 | 3.18 3.19", "Si4 | 0.11 -0.74 2.82 | -0.02 0.02 0.09 | 0.00 0.05 | 3.18 3.17", "Si5 | 2.48 -1.87 1.40 | -0.04 0.02 -0.04 | 0.00 0.02 | 3.18 3.17", "Si6 | 2.48 -1.87 -1.40 | 0.05 -0.05 -0.12 | 0.00 0.01 | 3.18 3.18", "N4 | 3.31 -1.37 -2.87 | 0.14 -0.07 -0.08 | 0.00 0.00 | -2.39 -2.40"]}, "curves_in_HSE06": {"columns": "x | Q in u½Å | the cell's energy in eV above its own minimum, of C_N–C_Si(-1) | of C_N–C_Si(-2). Brackets mark a point that the curve leaves out, as one charge's electrons are changing their state there or before it, and a dash one that wasn't obtained.", "points": ["-0.43 | -1.44 | 2.685 | (4.020)", "-0.35 | -1.17 | 1.449 | (2.848)", "-0.25 | -0.84 | 0.605 | (2.050)", "-0.23 | -0.77 | 0.475 | (1.928)", "0.00 | 0.00 | 0.000 | (1.443)", "0.20 | 0.67 | 0.138 | (1.279)", "0.40 | 1.34 | 0.350 | 0.817", "0.60 | 2.00 | 0.517 | 0.368", "0.80 | 2.67 | 0.664 | 0.091", "1.00 | 3.34 | 0.865 | 0.000", "1.25 | 4.17 | 1.304 | 0.133", "1.53 | 5.10 | 2.153 | 0.600", "1.81 | 6.03 | 3.390 | 1.411", "2.09 | 6.97 | (5.000) | 2.608"]}, "host_crystal": {"primitive_cell_Å": ["0.0000 0.0000 -2.9061", "3.8027 -6.5865 0.0000", "-7.6055 0.0000 0.0000"], "supercell_matrix": [[0, 2, 1], [0, 1, -1], [-4, -1, 0]], "nearest_image_Å": 13.2, "means_over_directions_in_r²SCAN": {"optical_permittivity": 4.02, "static_permittivity": 7.75, "mean_longitudinal_optical_phonon_meV": 130}, "masses_of_one_band_and_valley_in_HSE06": {"electron": {"density_of_states": 0.71, "harmonic_mean": 0.47}, "hole": {"density_of_states": 1.0, "harmonic_mean": 0.96}}}, "notes_on_the_results": {"notes_with_values_in_HSE06_unless_they_name_another_method": ["C_N–C_Si(-2) is never the lowest charge (a negative U), by at least 0.12 eV: -1 and -3 are equal at 4.70 eV from the valence band's edge.", "In HSE06 the carrier changes its orbital on the defect between the minima. The curves keep to one orbital, so barriers beyond that change are less sure."]}, "run_times": ["HSE06 relaxation and search for lower electronic states in our DFT code, 3 runs (168 atoms): 16 to 19 s each on one H100.", "HSE06 in our DFT code: both charges' relaxations, the points of both curves, and the searches for lower electronic states (168 atoms): 138 s on one H100.", "HSE06 relaxation of the perfect supercell, and band edges in the primitive cell, in our DFT code (168 atoms): 27 s on one H200.", "HSE06 electron–phonon couplings with the band edges in our DFT code (168 atoms): 101 s on one H100.", "DD-r²SCAN in our DFT code: both charges' relaxations, the points of both curves, and the searches for lower electronic states (168 atoms): 147 s on one H100.", "DD-r²SCAN relaxation of the perfect supercell, and band edges in the primitive cell, in our DFT code (168 atoms): 17 s on one H200.", "HISS in our DFT code: both charges' relaxations, the points of both curves, and the searches for lower electronic states (168 atoms): 181 s on one H100.", "HISS relaxation of the perfect supercell, and band edges in the primitive cell, in our DFT code (168 atoms): 37 s on one H200.", "r²SCAN in our DFT code: both charges' relaxations, the points of both curves, and the searches for lower electronic states (168 atoms): 631 s on 32 vCPUs (AMD EPYC 9755).", "r²SCAN relaxation of the perfect supercell, and band edges in the primitive cell, in our DFT code (168 atoms): 12 s on 32 vCPUs (AMD EPYC)."]}